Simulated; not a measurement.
{"formula": "Cs4NaNp3O12", "space_group": "Immm", "property": "band gap", "method": {"name": "HSE06, without phonons or spin–orbit coupling", "program": "dft", "known_error": "We have no test on such magnets, and in our tests on four magnetic dioxides of actinides HSE06 missed the measured gap by 0.3 eV on average."}, "notes": ["The least direct gap is taken within one spin.", "HSE06 with spin–orbit coupling isn't set up here for magnets.", "Spin–orbit coupling, which is left out, splits a partly filled f shell, and may change this gap markedly.", "Coordinates of k are in the reciprocal axes of the conventional cell.", "The remaining notes are on the crystal's structure and ground state.", "A partly filled 5f shell has several states in r²SCAN, and a calculation can end in one that is up to 0.1 eV per atom above the lowest, with another gap and another ranking of the magnetic orders. An order of the 5f electrons can distort a crystal far more here than it really does: in our tests it strained a cubic one by 3.5%.", "The ground state's moments on neptunium are the spins alone, without the orbital moments that spin–orbit coupling brings. The real moments on neptunium, and their order, may be quite different, or they may vanish.", "r²SCAN puts the filled 5f levels of neptunium too high and the empty ones too low, so the real gap may be much wider than r²SCAN's, as it was by 1.5 to 2 eV in our tests of three dioxides.", "The ground state's two gaps alone don't show whether spin–orbit coupling has inverted the bands.", "r²SCAN can choose the wrong magnetic order, or give one to a crystal that really has none."], "structure": {"cell": {"a": 8.819, "b": 8.861, "c": 8.952}, "sites": [["Cs", "8k", 0.25, 0.25, 0.25], ["Na", "2a", 0, 0, 0], ["Np", "2b", 0, 0.5, 0.5], ["Np", "2c", 0.5, 0.5, 0], ["Np", "2d", 0.5, 0, 0.5], ["O", "4e", 0.2881, 0, 0], ["O", "4f", 0.2577, 0.5, 0], ["O", "4g", 0, 0.2896, 0], ["O", "4h", 0, 0.2662, 0.5], ["O", "4i", 0, 0, 0.2919], ["O", "4j", 0.5, 0, 0.2755]], "relaxed_in": "r²SCAN", "starting_structure": "a calculated one from the Alexandria database"}, "values": {"band_gap_eV": 2.78, "gap_type": "between opposite spins", "valence_top_at": "Γ", "conduction_bottom_at": "zone-boundary point k = (0, 0, 1)", "least_direct_gap_eV": 2.85, "least_direct_gap_at": "Γ", "band_gap_with_spin_orbit_eV": null}, "ground_state": {"method": "r²SCAN", "program": "dft", "energy_above_hull_meV_per_atom": 11, "band_gap_eV": 0.42, "band_gap_with_spin_orbit_eV": 0.26, "magnetic_order": "ferrimagnetic"}, "notes_on_the_results": {"notes": ["The valence top is in the spin of the negative moments, and the conduction bottom in the other.", "The remaining notes are on the crystal's structure and ground state.", "The crystal's relaxation began in space group Im-3m with 20 atoms in the primitive cell, and didn't keep that symmetry.", "Its opposed Np moments are equal, as in an antiferromagnet, and it counts as ferrimagnetic only because no symmetry relates their sites."]}, "run_times": {"this_property": ["HSE06 single point with band energies, 2 runs (20 atoms, 3×3×3 k-mesh, bands at 5 k-points, spin-polarised): 5.0 to 5.3 min each on 16 vCPUs (Intel Xeon).", "PBEsol+U single point, 2 runs (20 atoms, 2×2×2 k-mesh, spin-polarised): 24 to 35 s each on 4 vCPUs (Intel Xeon).", "PBEsol+U search for the lowest filling of the orbitals (20 atoms, 2×2×2 k-mesh, spin-polarised, light settings): 1.9 min on 4 vCPUs (Intel Xeon).", "Together these used 2.9 vCPU-hours."]}}